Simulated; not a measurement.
{"formula": "EuZnSbF", "space_group": "P4/nmm", "property": "shifts of the vibrations at Γ with pressure", "method": {"name": "harmonic modes at Γ, from force constants by displacements in r²SCAN, in cells with 1% less and more volume, with the shape and atoms relaxed, in the same magnetic order", "program": "The DFT code, with our own scripts for the modes and their slopes", "known_error": "We haven't tested a magnet's slopes against measurement, but in 14 insulators without moments, half of 62 measured slopes, all under 10 cm⁻¹ per GPa, were met within 0.4."}, "notes": ["A Grüneisen parameter is −d ln ν/d ln V, and a slope is that times the frequency over the bulk modulus, both at zero pressure and 0 K.", "In our tests, two codes' Grüneisen parameters differed by up to 0.15 for lines above 170 cm⁻¹, and mostly by up to 0.4 for those from 90 to 150, and none under 90 was compared. For a line near 90 cm⁻¹ that pressure softens fast, they were −5.9 and −4.4.", "Polar modes are taken at their transverse frequencies.", "In our tests on 20 non-magnetic metals in r²SCAN, 1.5 times the k-points along each axis changed the highest line's Grüneisen parameter by 3% or less in 18, and by 10 and 14% in the other two.", "The magnetic order lowers the symmetry, and so splits some lines. Their means are given.", "The k-points can move a metal's low modes far: in our tests a denser mesh raised one by half in one metal, and made a large imaginary one real in another.", "The values leave out spin–orbit coupling.", "The remaining notes are on the crystal's structure and ground state.", "r²SCAN can make the volume of a compound of divalent Eu 5% too small.", "r²SCAN puts europium's filled 4f states too high, so the real gap may be much wider than r²SCAN's.", "r²SCAN can choose the wrong magnetic order, or give one to a crystal that really has none."], "caution": "The crystal's structure or ground state is in some doubt; see the notes after the results.", "values": {"highest_mode_slope_cm-1_per_GPa": 5.8, "highest_mode_gruneisen_parameter": 1.17, "least_gruneisen_parameter_of_modes_from_50_cm-1": 0.8, "modes": [{"frequency_cm-1": 52, "symmetry": "Eg", "allowed_in": "Raman", "gruneisen_parameter": 0.9, "slope_cm-1_per_GPa": 0.9, "kinetic_energy_and_motion": "Sb 52%, Eu 25%, Zn 23%"}, {"frequency_cm-1": 64, "symmetry": "Eu", "allowed_in": "infrared", "gruneisen_parameter": 3.3, "slope_cm-1_per_GPa": 4.2, "kinetic_energy_and_motion": "Eu 45%, Zn 34%, Sb 16%"}, {"frequency_cm-1": 65, "symmetry": "A2u", "allowed_in": "infrared", "gruneisen_parameter": 2.5, "slope_cm-1_per_GPa": 3.2, "kinetic_energy_and_motion": "Eu 53%, Sb 34%"}, {"frequency_cm-1": 93, "symmetry": "Eg", "allowed_in": "Raman", "gruneisen_parameter": 1.9, "slope_cm-1_per_GPa": 3.4, "kinetic_energy_and_motion": "Eu 73%"}, {"frequency_cm-1": 108, "symmetry": "A1g", "allowed_in": "Raman", "gruneisen_parameter": 0.8, "slope_cm-1_per_GPa": 1.8, "kinetic_energy_and_motion": "Eu 96%"}, {"frequency_cm-1": 120, "symmetry": "B1g", "allowed_in": "Raman", "gruneisen_parameter": 1.6, "slope_cm-1_per_GPa": 3.8, "kinetic_energy_and_motion": "Zn 100%"}, {"frequency_cm-1": 133, "symmetry": "Eu", "allowed_in": "infrared", "gruneisen_parameter": 1.8, "slope_cm-1_per_GPa": 4.5, "kinetic_energy_and_motion": "Sb 49%, Zn 47%"}, {"frequency_cm-1": 144, "symmetry": "A1g", "allowed_in": "Raman", "gruneisen_parameter": 0.9, "slope_cm-1_per_GPa": 2.5, "kinetic_energy_and_motion": "Sb 96%"}, {"frequency_cm-1": 156, "symmetry": "Eg", "allowed_in": "Raman", "gruneisen_parameter": 1.6, "slope_cm-1_per_GPa": 4.9, "kinetic_energy_and_motion": "Zn 62%, Sb 36%"}, {"frequency_cm-1": 185, "symmetry": "A2u", "allowed_in": "infrared", "gruneisen_parameter": 0.97, "slope_cm-1_per_GPa": 3.5, "kinetic_energy_and_motion": "Zn 63%, Sb 22%, F 15%"}, {"frequency_cm-1": 202, "symmetry": "Eu", "allowed_in": "infrared", "gruneisen_parameter": 1.72, "slope_cm-1_per_GPa": 6.8, "kinetic_energy_and_motion": "F 91%; stretches Eu–F"}, {"frequency_cm-1": 221, "symmetry": "B1g", "allowed_in": "Raman", "gruneisen_parameter": 1.4, "slope_cm-1_per_GPa": 6.0, "kinetic_energy_and_motion": "F 100%; stretches Eu–F"}, {"frequency_cm-1": 247, "symmetry": "A2u", "allowed_in": "infrared", "gruneisen_parameter": 1.1, "slope_cm-1_per_GPa": 5.3, "kinetic_energy_and_motion": "F 79%; stretches Eu–F"}, {"frequency_cm-1": 254, "symmetry": "Eg", "allowed_in": "Raman", "gruneisen_parameter": 1.17, "slope_cm-1_per_GPa": 5.8, "kinetic_energy_and_motion": "F 99%; stretches Eu–F"}], "bulk_modulus_GPa": 51, "percent_change_of_axes_for_1_percent_of_volume": {"a": 0.24, "c": 0.53}}, "structure": {"origin_choice": 2, "cell": {"a": 4.271, "c": 9.325}, "sites": [["Eu", "2c", 0.25, 0.25, 0.3564], ["Zn", "2a", 0.75, 0.25, 0], ["Sb", "2c", 0.25, 0.25, 0.8188], ["F", "2b", 0.75, 0.25, 0.5]], "relaxed_in": "r²SCAN", "starting_structure": "a calculated one from the Open Quantum Materials Database"}, "ground_state": {"method": "r²SCAN", "program": "dft", "energy_above_hull_meV_per_atom": 0, "magnetic_order": "antiferromagnetic", "kind_of_order_is_decided_in_this_method": false}, "notes_on_the_results": {"notes": ["A separate calculation of its harmonic spectrum, by frozen waves, found no imaginary mode at its own wavevectors.", "The remaining notes are on the crystal's structure and ground state.", "Going by its formulas, the lowest mixture of competing phases holds more trivalent Eu than the crystal does. r²SCAN binds that ion too weakly, and so puts the crystal too low against that mixture.", "The magnetic order is undecided, since the lowest states are too close to rank with confidence."]}, "run_times": {"this_property": ["r²SCAN relaxation in a fixed cell, 6 runs (16 atoms, 256 k-points, spin-polarised): from 28 s (1 step) to 55 s (3 steps) on 16 vCPUs (AMD EPYC), summing to 4.0 min.", "r²SCAN finite-difference Γ-point phonons with their ground state, 3 runs (16 atoms, 256 k-points, spin-polarised): 35 to 45 min each on 16 vCPUs (Intel Xeon), summing to 2.0 h.", "Together these used 33 vCPU-hours."]}}